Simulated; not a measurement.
{"formula": "Bi2O3", "space_group": "Pbcn", "property": "orbital make-up of the electronic states", "method": {"name": "r²SCAN+rVV10, with Löwdin's projections of the states", "program": "our DFT code", "known_error": "In our tests on 61 crystals, our DFT code and VASP agreed within 0.05 eV on a centre and 1 point on a share nine times in ten, but another choice of orbitals often changes a share by 10 to 60% of itself, and typically moves a centre by 0.1 eV, or by 0.3 for an early metal's d and 0.7 for a metal's p."}, "notes": ["Our DFT code projects the states on free atoms' orbitals, made orthogonal by Löwdin's method, and our own script averages over energy, so counts and shares are approximate.", "A shell's centre is the mean energy of the middle 80% of its filled states, over all its element's atoms, and its marks are the means around their 10% and 90% points. Its count includes its share of the bonds, so a formally empty shell has one too.", "What a shell has below the lowest energy that is counted, as in the 2s bands of N, O and F, is left out, so its count can be short.", "Energies are from the valence-band top, and states are counted down to −12 eV, or −17 for Bi 6s. A shell may have gaps between its marks, so its centre is a mean and needn't be a level. Weight in a distant band can pull a mark far out, and the centre too.", "The shares of the highest filled and the lowest empty state are means over any states that are degenerate with them. Those within 0.3 eV can differ, since a flatter band nearby can outweigh that state.", "The rest of the states lies in shells that aren't named, such as most elements' outer s, or in no orbital, as between the atoms.", "These states are calculated without spin–orbit coupling, which would split Bi 6p.", "The remaining notes are on the crystal's structure and ground state.", "Without spin–orbit coupling, a wide gap in r²SCAN+rVV10 of an oxide of Bi is typically within about 10% of the measured edge of absorption.", "With spin–orbit coupling a gap in r²SCAN+rVV10 is usually too narrow, so it needn't be nearer the real one than the gap without."], "structure": {"cell": {"a": 9.997, "b": 5.649, "c": 6.034}, "sites": [["Bi", "8d", 0.1029, 0.2463, 0.0333], ["O", "4c", 0, 0.5546, 0.25], ["O", "8d", 0.0998, 0.1284, 0.4063]], "relaxed_in": "r²SCAN+rVV10", "starting_structure": "a calculated one from the Alexandria database"}, "values": {"filled_shells": {"Bi 6s": {"electrons_per_atom": 1.7, "centre_eV": -8.55, "lower_mark_eV": -10.2, "upper_mark_eV": -1.3}, "Bi 6p": {"electrons_per_atom": 1.4, "centre_eV": -3.57, "lower_mark_eV": -5.1, "upper_mark_eV": -1.2}, "O 2p": {"electrons_per_atom": 5.0, "centre_eV": -2.62, "lower_mark_eV": -5.8, "upper_mark_eV": -0.7}}, "shares_within_0.3_eV_of_the_valence_band_top_percent": {"O 2p": 77, "Bi 6s": 13, "Bi 6p": 8, "the rest": 2}, "shares_within_0.3_eV_of_the_conduction_band_bottom_percent": {"Bi 6p": 67, "O 2p": 14, "Bi 6s": 3, "the rest": 17}, "shares_of_the_highest_filled_state_percent": {"O 2p": 77, "Bi 6p": 11, "Bi 6s": 9, "the rest": 3}, "shares_of_the_lowest_empty_state_percent": {"Bi 6p": 68, "O 2p": 12, "Bi 6s": 3, "the rest": 18}}, "ground_state": {"method": "r²SCAN+rVV10", "program": "our DFT code", "energy_above_hull_meV_per_atom": 48, "magnetic_order": "none"}, "notes_on_the_results": {"notes": ["The remaining notes are on the crystal's structure and ground state.", "The crystal lies 48 meV per atom above another structure of this formula, a measured one (COD 1526458) in space group P2_1/c."]}, "run_times": {"this_property": ["Our DFT code, r²SCAN+rVV10 single point with density of states (20 atoms, 60 k-points, 540-point k-mesh for the density of states): 44 s on 16 vCPUs (AMD EPYC)."]}}